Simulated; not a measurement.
{"formula": "Rb2K2ZnSb2", "space_group": "R-3m", "property": "effective masses", "method": {"name": "r²SCAN+rVV10 without spin–orbit coupling or phonons, as the bare bands' conductivity masses, averaged over each edge's carriers at 300 K", "program": "The DFT code and BoltzTraP2 26.3.1", "known_error": "We have no test on bands as narrow as its holes', whose masses depend strongly on the functional, and whose real carriers often hop as small polarons, while in our tests the electrons' masses of 12 semiconductors were 8% off HSE06's."}, "notes": ["A carrier's mass is the harmonic mean over directions.", "The distance to the next band is the least at one k-point, among the states within 0.1 eV of the edge.", "Spin–orbit coupling on its heavy atoms can change the masses markedly.", "Coordinates of k are in the reciprocal axes of the conventional cell.", "The remaining notes are on the crystal's structure and ground state.", "Without spin–orbit coupling, a narrow gap in r²SCAN+rVV10 of a compound of Sb, Te, Hg or Tl can be too wide as well as too narrow.", "With spin–orbit coupling a gap in r²SCAN+rVV10 is usually too narrow, so it needn't be nearer the real one than the gap without."], "caution": "Some of these results are doubtful; see the notes after them.", "structure": {"cell": {"a": 6.029, "c": 29.628}, "sites": [["Rb", "6c", 0, 0, 0.2074], ["K", "6c", 0, 0, 0.3781], ["Zn", "3a", 0, 0, 0], ["Sb", "6c", 0, 0, 0.0832]], "relaxed_in": "r²SCAN+rVV10", "starting_structure": "a calculated one from the Open Quantum Materials Database"}, "values": {"electron_mass_mₑ": 0.26, "electron_masses_by_direction_mₑ": {"in the ab plane": 0.28, "along c": 0.24}, "electron_density_of_states_mass_mₑ": 0.26, "effective_density_of_conduction_states_at_300_K_per_cm3": 3.3e+18, "conduction_bottom_at": "Γ", "distance_to_the_next_conduction_band_eV": 1.44, "hole_mass_mₑ": 3.0, "hole_masses_by_direction_mₑ": {"in the ab plane": 2.5, "along c": 4.9}, "hole_density_of_states_mass_mₑ": 8.9, "effective_density_of_valence_states_at_300_K_per_cm3": 6.7e+20, "valence_top_at": "zone-boundary point k = (0.5, 0, 0.5)", "distance_to_the_next_valence_band_eV": 0.0}, "ground_state": {"method": "r²SCAN+rVV10", "program": "dft", "energy_above_hull_meV_per_atom": 25, "magnetic_order": "none"}, "notes_on_the_results": {"notes": ["With spin–orbit coupling the valence top is at Γ, so the holes' masses may differ from these."]}, "run_times": {"this_property": ["r²SCAN+rVV10 single point with band energies, 2 runs (7 atoms, 32 k-points): 11 s (bands at 34 k-points) and 15 s (bands at 28 k-points) on 4 vCPUs (Intel Xeon).", "r²SCAN+rVV10 single point with band energies, 4 runs (7 atoms, 32 k-points): from 11 s (bands at 170 k-points) to 19 s (bands at 320 k-points) on 16 vCPUs (Intel Xeon), summing to 58 s.", "BoltzTraP2, band interpolation and Boltzmann transport (7 atoms, 3 bands, 392 irreducible k-points): 10 s on 4 vCPUs (AMD EPYC).", "Together these used 18 vCPU-minutes."]}}